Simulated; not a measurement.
{"formula": "SrCuF4", "space_group": "Cmc2_1", "property": "Bader charges", "method": {"name": "r²SCAN+U (U = 3 eV on Cu), with Bader's analysis of the density", "program": "our DFT code", "known_error": "In our tests on over 100 crystals, our DFT code's and VASP's mean charges of an element differed by 0.01 e in the median, and by about 0.3 e at most, in perchlorates, where our DFT code's match a calculation with all the electrons."}, "notes": ["Sites are numbered by element in the order of the structure's list, and are given only where an element's atoms differ by 0.05 e or more.", "A Bader charge is not an oxidation state: in a salt it's usually smaller, and in an alloy it also counts how the atoms share the space.", "Our own script averages the atoms' charges, and gives any maximum of the density on a bond between two like atoms of a non-metal or metalloid to those atoms.", "The remaining notes are on the crystal's structure and ground state.", "In our tests on five chlorides and bromides, the gap in r²SCAN with a U was up to 1.5 eV too narrow. We have tested no fluoride, whose gap may be several eV too narrow.", "r²SCAN+U can choose the wrong magnetic order, or give one to a crystal that really has none."], "caution": "The crystal's structure or ground state is in some doubt; see the notes after the results.", "structure": {"cell": {"a": 3.951, "b": 14.292, "c": 5.778}, "sites": [["Sr", "4a", 0, 0.1589, 0], ["Cu", "4a", 0, 0.4159, 0.0569], ["F", "4a", 0, 0.0807, 0.5897], ["F", "4a", 0, 0.3037, 0.2369], ["F", "4a", 0, 0.3263, 0.7628], ["F", "4a", 0, 0.4642, 0.4306]], "relaxed_in": "r²SCAN+U (U = 3 eV on Cu)", "starting_structure": "a calculated one from the Open Quantum Materials Database"}, "values": {"mean_charges_e": {"Sr": 1.75, "Cu": 1.44, "F": -0.8}, "charges_of_unlike_sites_e": {"F1": -0.78, "F2": -0.79, "F3": -0.83, "F4": -0.78}, "mean_basin_volumes_Å3": {"Sr": 16.8, "Cu": 8.9, "F": 14.0}}, "ground_state": {"method": "r²SCAN+U", "program": "our DFT code", "energy_above_hull_meV_per_atom": 35, "magnetic_order": "antiferromagnetic"}, "notes_on_the_results": {"notes": ["The remaining notes are on the crystal's structure and ground state.", "The crystal's relaxation moved far from the starting structure.", "The crystal lies 35 meV per atom above another structure of this formula, a measured one (COD 1534089) in space group I4/mcm."]}, "run_times": {"this_property": ["Our DFT code, r²SCAN+U single point with Bader charges (24 atoms, 120 k-points, spin-polarised): 49 s on 16 vCPUs (AMD EPYC)."]}}